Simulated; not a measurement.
{"formula": "Ni3Sn4", "space_group": "C2/m", "property": "dilute substitutional solute", "of": {"solute": "Si"}, "method": {"name": "r²SCAN supercell, relaxed in a fixed cell and corrected for its strain", "program": "dft", "known_error": "In pure non-magnetic metals, plain r²SCAN missed 22 measured heats of solution by 0.13 eV on average and up to 0.5, 32 changes of volume by 0.6 Å³ and up to 3.8, with transition metals' the worst, and 18 bindings with a vacancy by 0.07 eV and up to 0.2, and all three heats at saturation were 0.3 to 0.7 eV too high; no compound was checked."}, "notes": ["One atom of Si took the place of one of Sn or Ni in a supercell of 56 atoms that repeats every 9.6 Å, and the atoms were relaxed in the fixed cell. Each of four unlike sites was calculated.", "No site between the atoms was calculated. Each relaxation kept its starting symmetry, so a lower form with less would have been missed. Zero-point motion and the entropy of vibrations are left out.", "An element's sites are numbered in the order in which the structure lists them.", "The values leave out spin–orbit coupling.", "The remaining notes are on the crystal's structure and ground state.", "r²SCAN puts grey tin, the reference for Sn, about 0.1 eV per atom too far below white tin, the metal (against the real difference in Mehl et al., arXiv:2010.07168). So a metal's formation energy can be about 0.1 eV too high for each Sn atom, as our fit to measured intermetallics also finds, with a wide scatter. That changes its energy above the hull only where elemental Sn is a competing phase."], "structure": {"cell": {"a": 12.181, "b": 4.06, "c": 5.2, "beta": 105.09}, "sites": [["Ni", "2a", 0, 0, 0], ["Ni", "4i", 0.2154, 0, 0.3362], ["Sn", "4i", 0.1722, 0, 0.8126], ["Sn", "4i", 0.4274, 0, 0.6864]], "relaxed_in": "r²SCAN", "starting_structure": "a measured one from the Crystallography Open Database"}, "values": {"replaces": "Sn", "site": ["Sn", "4i", 0.1722, 0, 0.8126], "heat_of_solution_from_its_element_eV": 0.17, "chemical_potential_of_the_replaced_atom_for_that_heat_from_its_element_eV": 0.0, "heat_of_solution_at_saturation_eV": 0.92, "change_of_volume_Å3_per_solute_atom": -8.3}, "ground_state": {"method": "r²SCAN", "program": "dft", "energy_above_hull_meV_per_atom": 7, "magnetic_order": "none"}, "notes_on_the_results": {"notes": ["Its heat of solution on Sn1 is 0.17 eV, counted from Si (space group Fd-3m). That is for the growth of the host that favours the solute most, with a chemical potential, counted from the element at 0 K, of 0.00 eV for Sn, in equilibrium with solid NiSn. It would be 0.19 eV on Sn2, 0.87 eV on Ni2 and 1.11 eV on Ni1, in the growth that favours each. At saturation the heat on Sn1 is 0.92 eV, with chemical potentials, counted from the elements at 0 K, of −0.75 eV for Si and 0.00 eV for Sn, in equilibrium with elemental Sn and solid Ni₂Si from the Materials Project. The higher that is, the less dissolves.", "Relaxing moves the nearest atoms: 5 Ni by 0.10 to 0.23 Å inwards. By the cell's stress and the host's bulk modulus, each atom of Si would shrink the crystal by 8.3 Å³, or 47% of a mean atom's volume. For the fixed cell's strain, 0.02 eV has been taken off its energy there. No moment was put on the solute."]}, "run_times": {"this_property": ["Choice of a supercell: 3 s on 16 vCPUs (AMD EPYC).", "r²SCAN single point, 11 runs: from 24 s (7 atoms, 1,440 k-points) to 5.0 min (56 atoms, 180 k-points) on 16 vCPUs (AMD EPYC), summing to 24 min.", "r²SCAN relaxation in a fixed cell, 8 runs (56 atoms, 18 k-points): from 38 s (4 steps) to 86 s (6 steps) on 16 vCPUs (AMD EPYC), summing to 8.5 min.", "Together these used 8.6 vCPU-hours.", "Its runs, timed or not, include those on the perfect crystal, but not any shared ones behind its elements' energies and its competing phases."]}}